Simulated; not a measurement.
{"formula": "ZrNiAs", "space_group": "P6_3/mmc", "property": "orbital make-up of the electronic states", "method": {"name": "r²SCAN, with Löwdin's projections of the states", "program": "our DFT code", "known_error": "In our tests on 61 crystals, our DFT code and VASP agreed within 0.05 eV on a centre and 1 point on a share nine times in ten, but another choice of orbitals often changes a share by 10 to 60% of itself, and typically moves a centre by 0.1 eV, or by 0.3 for an early metal's d and 0.7 for a metal's p."}, "notes": ["Our DFT code projects the states on free atoms' orbitals, made orthogonal by Löwdin's method, and our own script averages over energy, so counts and shares are approximate.", "A shell's centre is the mean energy of the middle 80% of its filled states, over all its element's atoms, and its marks are the means around their 10% and 90% points. Its count includes its share of the bonds, so a formally empty shell has one too.", "Energies are from the Fermi level, and states are counted down to −12 eV, or −17 for Zr 4d, As 4s and As 4p. A shell may have gaps between its marks, so its centre is a mean and needn't be a level. Weight in a distant band can pull a mark far out, and the centre too.", "Densities of states are of both spins, and are converged to about 5%, except beside narrow peaks and in dips. Those at the Fermi level are averaged over about 0.1 eV, so beside a steep edge they take in its tail.", "The rest of the states lies in shells that aren't named, such as most elements' outer s, or in no orbital, as between the atoms. Most metals' empty p shells aren't projected on, so their neighbours' counts and shares take in part of that weight."], "values": {"filled_shells": {"Zr 4d": {"electrons_per_atom": 3.2, "centre_eV": -3.15, "lower_mark_eV": -7.6, "upper_mark_eV": -0.8}, "Ni 3d": {"electrons_per_atom": 8.8, "centre_eV": -2.52, "lower_mark_eV": -4.3, "upper_mark_eV": -1.3}, "As 4s": {"electrons_per_atom": 1.5, "centre_eV": -12.56, "lower_mark_eV": -13.1, "upper_mark_eV": -9.9}, "As 4p": {"electrons_per_atom": 3.9, "centre_eV": -4.73, "lower_mark_eV": -6.6, "upper_mark_eV": -1.8}}, "states_at_the_fermi_level_per_eV_per_atom": 0.094, "mean_states_per_eV_per_atom_in_ranges_from_the_fermi_level": {"−1.5 to 0 eV": 0.45, "−0.3 to 0 eV": 0.12, "0 to 0.3 eV": 0.31, "0 to 1.5 eV": 0.49}, "shares_at_the_fermi_level_percent": {"Zr 4d": 50, "Ni 3d": 37, "As 4p": 7, "As 4s": 1, "the rest": 4}, "states_at_the_fermi_level_per_eV_per_atom_of_its_element": {"Zr 4d": 0.14, "Ni 3d": 0.1, "As 4s": 0.003, "As 4p": 0.02}}, "structure": {"cell": {"a": 3.936, "c": 14.213}, "sites": [["Zr", "2a", 0, 0, 0], ["Zr", "2b", 0, 0, 0.25], ["Ni", "4f", "1/3", "2/3", 0.1527], ["As", "4f", "1/3", "2/3", 0.6163]], "relaxed_in": "r²SCAN", "starting_structure": "a calculated one from the Alexandria database"}, "ground_state": {"method": "r²SCAN", "program": "our DFT code", "energy_above_hull_meV_per_atom": 0, "magnetic_order": "none"}, "notes_on_the_results": {"notes": ["Within 1.5 eV of the Fermi level the density of states, per eV and atom and averaged over about 0.1 eV, is highest (1.04) at the lower end of that range. Within 1.5 eV of the Fermi level it is lowest (0.067) at −0.10 eV."]}, "run_times": {"this_property": ["Our DFT code, r²SCAN single point with density of states (12 atoms, 300 k-points, 1,805-point k-mesh for the density of states): 14 s on 16 vCPUs (AMD EPYC)."]}}